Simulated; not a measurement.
{"formula": "MgSiO3", "space_group": "C2/c", "property": "point defect", "of": {"defect": "interstitial H"}, "method": {"name": "r²SCAN supercell at one k-point, searched from several starting structures in PBEsol, corrected for its size, and set against HSE06's band edges", "program": "VASP 6.6.1, with our DFT code for the band edges and the permittivity, and pydefect 0.10.1 for the correction", "known_error": "Hydrogen's levels were 0.07 eV from measured ones on average in eight semiconductors, though in wide gaps it came out deep where a shallow state is also seen; formation energies were 0.5 eV off for Schottky and Frenkel pairs, nearly all in halides, and a like calculation of neutral oxygen vacancies was 0.8 eV off."}, "notes": ["Charges from +1 to −1 were calculated, in a supercell of 80 atoms whose images lie 9.6 Å apart. There, at one mean-value k-point, away from Γ, VASP relaxed eleven defect structures with PBEsol, and then, with r²SCAN, the best at each charge that the defect held. A relaxation stops, often at its first step in the second functional, once it is predicted to gain under 4 meV more in the first or 8 meV in the second, and that gain is counted. One that runs out of steps may have up to 50 meV left. The size correction (after Kumagai and Oba) uses a static permittivity of 6.1 to 8.3 by axis.", "Only its likeliest places were calculated, so a lower one may have been missed. Only the nearest neighbours are listed, so longer bonds may be left out. HSE06 often makes so wide a gap too narrow, by a few tenths of an eV or, in the widest, by over 2 eV, so levels may lie further from one edge or both than is given, and one just inside the true gap may be missed. The edges' error also passes into the formation energies of charged states, and of those with a shallow or localised carrier.", "The remaining notes are on the crystal's structure and ground state.", "A real form can lie above another if it is made at high pressure or temperature. DFT can also misrank two forms, as r²SCAN puts rutile above anatase, and hcp Co above bcc.", "The gap in r²SCAN is typically 20 to 30% too narrow, by our tests."], "caution": "Some of these results are doubtful; see the notes after them.", "values": {"host_band_gap_eV": 6.64, "stable_charges": [1, -1], "further_charges_may_be_stable": true, "transition_levels": [{"charges": "+1/-1", "above_valence_band_eV": 4.52, "below_conduction_band_eV": 2.12}], "formation_energy_with_fermi_level_at_valence_band_top_eV": {"+1": -2.08, "-1": 6.95}, "formation_energy_with_fermi_level_in_mid_gap_eV": 1.23, "growth_for_these_energies": {"favours_the_defect": "most", "chemical_potentials_from_elements_at_0_K_eV": {"H": -0.71}, "in_equilibrium_with": ["H₂ gas at 1000 K and 1 bar"]}}, "structure": {"cell": {"a": 9.39, "b": 8.818, "c": 4.993, "beta": 102.45}, "sites": [["Mg", "4e", 0, 0.0958, 0.25], ["Mg", "4e", 0, 0.7286, 0.25], ["Si", "8f", 0.2017, 0.4095, 0.2853], ["O", "8f", 0.1211, 0.2656, 0.1322], ["O", "8f", 0.1218, 0.0916, 0.6408], ["O", "8f", 0.1469, 0.4419, 0.5785]], "relaxed_in": "r²SCAN", "starting_structure": "a calculated one from the Materials Project"}, "ground_state": {"method": "r²SCAN", "program": "our DFT code", "energy_above_hull_meV_per_atom": 9, "magnetic_order": "none"}, "notes_on_the_results": {"notes": ["Aligned by the mean electrostatic potential, HSE06's valence-band top lies 0.88 eV below r²SCAN's, and its conduction-band bottom 0.20 eV above r²SCAN's, whose gap is 5.55 eV with the supercell's settings. Unless it is said below, a deep level stays put while those edges move, so its depth changes by that edge's shift.", "The level (+1/−1) is where those two charges cross, but the charge 0 may be stable between them, since the search for a trapped electron found only one that has at most a quarter of its orbital on any one atom, and whose depth this method can't give. Such a carrier can still be a small polaron that one atom shares with its neighbours. By r²SCAN or r²SCAN+rVV10, with the self-interaction taken out, most that we examined had over two thirds of their orbital on seven atoms. The charge of −1 may not be stable at all, since the state at a charge of 0 may lie lower.", "At a charge of +1, it has 1 O at 1.07 Å. At a charge of −1, it has 2 Si at 1.57 Å.", "These further numbers aren't settled. A state at a charge of 0 isn't counted, since a carrier might trap itself more deeply. If it is counted, then by r²SCAN's own states, at +1, 0 and −1, the metastable (+1/0) lies 0.62 eV below the conduction-band bottom. At a charge of 0 the search for a trapped electron found one that is bound by 1.31 eV, but only 24% of it lies on its leading atom. The distortion that traps the electron costs 2.94 eV, so that its light would peak at 2.39 eV.", "H₂ is taken as no richer than at 1000 K and 1 bar, and all else is at 0 K. Steam and hydrogen's other gaseous compounds are counted only as solids at 0 K, so in a crystal that hydrogen reduces easily the true formation energy is higher. With the Fermi level less than 2.08 eV above the valence-band top its energy is below zero, so it would form until it had pushed the Fermi level back.", "The remaining notes are on the crystal's structure and ground state.", "The crystal lies 9 meV per atom above another structure of this formula, a measured one (COD 1548551) in space group P2_1/c."]}, "run_times": {"this_property": ["Our DFT code, r²SCAN single point (20 atoms, 48 k-points): 9 s on 4 vCPUs (AMD EPYC).", "Our DFT code, HSE06 single point with band energies (20 atoms, 36 k-points, bands at 1 k-point): 38 s on 16 vCPUs (AMD EPYC).", "Our DFT code, r²SCAN single point with band energies (20 atoms, 90 k-points, bands at 4 k-points): 12 s on 4 vCPUs (AMD EPYC).", "Our DFT code, r²SCAN DFPT Γ-point phonons, permittivity and Born charges with their ground state (20 atoms, 48 k-points, further k-points of its own for the field's response): 43 s on 16 vCPUs (AMD EPYC).", "pydefect, finite-size charge corrections, 15 runs: 2 to 4 s each on 4 vCPUs (AMD EPYC), summing to 47 s.", "Its runs, timed or not, include those on the perfect crystal, and any on an element, but not those behind its hull of competing phases."]}}